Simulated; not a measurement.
{"material": "Ga0.75Sc0.25N with In on 12.5% of the cation sites, stress-free", "wanted": "its permittivity, stiffness and piezoelectric constants", "series": ["Wurtzites with 6 In on cation sites, in a cell of 48 formula units, stress-free: the host changes", "Ga0.75Sc0.25N with 6 X on cation sites, in a cell of 48 formula units, stress-free: the element X changes", "Ga0.75Sc0.25N with n In on cation sites, in a cell of 48 formula units, stress-free: the number n changes"], "method": "Plane-wave PAW DFT in our DFT code, at 0 K, in a neutral periodic cell of 48 formula units, Ga30Sc12In6N48, with a smooth cutoff centred at 570 eV (510 in HSE06). Structures were searched with the learned potential PET-MAD, and relaxed on the forces of r²SCAN+rVV10. The cations are in one fixed quasi-random arrangement. The cell's a and c are relaxed, and it keeps its hexagonal shape. Values in r²SCAN, PBEsol, LDA and HSE06 are each relaxed again in that functional, on its own lattice. Gaps are between the last filled and the first empty level on four k-points that include Γ, after a search for lower electronic states. Optical permittivities and Born charges are by perturbation theory, on k-points that our DFT code refines. The ions' harmonic response, the stiffness and the Berry phases are by finite differences on a shifted 2×2×2 k-mesh, and in HSE06 on those four points.", "definitions": "Permittivities are relative and at fixed strain, stiffnesses are at fixed field, and piezoelectric constants are the proper ones. All are those of one domain, with no part from moving walls, hopping defects or a change of phase. Axis 3 is c, from a cation to the anion that it bonds along c, and the tensors are averaged about it. d33f = e33/C33 and e31f = e31 − e33·C13/C33 are a clamped film's, kt² = e33²/(e33² + ε₀·ε33·C33), and the sound speed is the longitudinal one at open circuit. The effective polar frequency is that at which one vibration with all the Born charges' strength would give the ions' part of the permittivity. The shifts are means along axis 3, for a field or a strain along it, and linearity is tested only there. Coordinations are Hoppe's effective ones.", "known_errors": ["Mean errors of r²SCAN+rVV10 against measurements at room temperature, with marks that were set beforehand: undoped wurtzites' stiffness, 5% on 15 values (mark 10%); undoped wurtzites' piezoelectric constants, 17% on 6 values (mark 20%); undoped wurtzites' static permittivity, 8% on 5 values (mark 15%); d33 in wurtzite alloys other than AlScN, 57% on 4 values (mark 30%), which misses; their gain in d33, 37% on 6 changes with doping (mark 50%); wurtzites' optical permittivity, 12% on 11 values (mark 10%) and 37% on 5 changes with doping (mark 50%), which misses.", "For GaN alone, the sizes were off by these amounts: static permittivity +0 to +1% (2 values); stiffness −2 to +5% (5 values); optical permittivity +1% (1 value).", "Most alloys' measured values are films' or resonators', and laboratories differ by up to about half, so that error may not all be the method's. Strained films, GaN's piezoelectric constants and hosts other than AlN, GaN and ZnO weren't checked against measurements.", "Against denser k-meshes, in three alloys, the semilocal permittivities, stiffnesses and e33 moved by 0.2% at most, and the shears' e by under 2%.", "In 8 polar cells VASP, along our DFT code's patterns of shifts, differed on average by 12.6% in the ions' part of ε33, 1.2% in e33 and 0.3% in C33.", "In 12 nitride alloys, the standard deviation between two or three quasi-random arrangements was 0 to 8% in e33, 1 to 12% in d33f and 0 to 5% in ε33."], "phases": {"wurtzite": {"static_permittivity_33": {"r²SCAN+rVV10": 12.8, "r²SCAN": 12.87, "PBEsol": 13.53, "LDA": 13.11, "HSE06": 12.36}, "static_permittivity_11": {"r²SCAN+rVV10": 10.64, "r²SCAN": 10.71, "PBEsol": 11.27, "LDA": 10.92, "HSE06": 10.26}, "optical_permittivity_33": {"r²SCAN+rVV10": 6.02, "r²SCAN": 6.0, "PBEsol": 6.57, "LDA": 6.43, "HSE06": 5.58}, "optical_permittivity_11": {"r²SCAN+rVV10": 5.83, "r²SCAN": 5.81, "PBEsol": 6.34, "LDA": 6.22, "HSE06": 5.43}, "e33_C_per_m2": {"r²SCAN+rVV10": 1.53, "r²SCAN": 1.44, "PBEsol": 1.47, "LDA": 1.57, "HSE06": 1.44}, "e31_C_per_m2": {"r²SCAN+rVV10": -0.54, "r²SCAN": -0.5, "PBEsol": -0.52, "LDA": -0.56, "HSE06": -0.5}, "e15_C_per_m2": {"r²SCAN+rVV10": -0.29, "r²SCAN": -0.27, "PBEsol": -0.28, "LDA": -0.31, "HSE06": -0.27}, "d33_pm_per_V": {"r²SCAN+rVV10": 9.9, "r²SCAN": 9.1, "PBEsol": 10.0, "LDA": 10.3, "HSE06": 8.8}, "d31_pm_per_V": {"r²SCAN+rVV10": -4.1, "r²SCAN": -3.7, "PBEsol": -4.1, "LDA": -4.3, "HSE06": -3.6}, "d15_pm_per_V": {"r²SCAN+rVV10": -3.9, "r²SCAN": -3.5, "PBEsol": -4.0, "LDA": -4.2, "HSE06": -3.4}, "d33f_pm_per_V": {"r²SCAN+rVV10": 6.08, "r²SCAN": 5.7, "PBEsol": 6.11, "LDA": 6.19, "HSE06": 5.6}, "e31f_C_per_m2": {"r²SCAN+rVV10": -1.26, "r²SCAN": -1.16, "PBEsol": -1.21, "LDA": -1.32, "HSE06": -1.15}, "thickness_coupling_kt2_percent": {"r²SCAN+rVV10": 7.6, "r²SCAN": 6.7, "PBEsol": 7.0, "LDA": 7.7, "HSE06": 6.9}, "C33_GPa": {"r²SCAN+rVV10": 252, "r²SCAN": 253, "PBEsol": 241, "LDA": 253, "HSE06": 258}, "C11_GPa": {"r²SCAN+rVV10": 283, "r²SCAN": 282, "PBEsol": 269, "LDA": 285, "HSE06": 289}, "C12_GPa": {"r²SCAN+rVV10": 138, "r²SCAN": 133, "PBEsol": 131, "LDA": 142, "HSE06": 134}, "C13_GPa": {"r²SCAN+rVV10": 118, "r²SCAN": 115, "PBEsol": 113, "LDA": 123, "HSE06": 116}, "C44_GPa": {"r²SCAN+rVV10": 74, "r²SCAN": 75, "PBEsol": 70, "LDA": 73, "HSE06": 78}, "sound_speed_along_c_km_per_s": {"r²SCAN+rVV10": 7.02, "r²SCAN": 7.02, "PBEsol": 6.84, "LDA": 6.95, "HSE06": 7.09}, "gap_eV": {"r²SCAN+rVV10": 2.41, "r²SCAN": 2.42, "PBEsol": 2.0, "LDA": 2.19, "HSE06": 3.19}, "lattice_constants_A": {"r²SCAN+rVV10": [3.31, 5.261], "r²SCAN": [3.316, 5.276], "PBEsol": [3.31, 5.266], "LDA": [3.28, 5.218], "HSE06": [3.315, 5.27]}, "what_explains_them_in_r²SCAN+rVV10": {"c_over_a": 1.59, "mean_u": 0.3835, "least_and_most_buckling_of_a_column_A": [0.49, 0.7], "volume_per_cation_site_A3": 24.96, "density_g_per_cm3": 5.535, "by_element": {"Ga": {"coordination": 4.0, "bond_A": 1.96, "bader_charge_e": 1.64, "born_charge_11_33_e": [2.71, 2.81], "shift_against_N_pm_per_MV_per_cm": 0.27, "shift_against_N_pm_per_percent_of_strain": 0.75}, "In": {"coordination": 4.0, "bond_A": 2.13, "bader_charge_e": 1.55, "born_charge_11_33_e": [2.77, 2.93], "shift_against_N_pm_per_MV_per_cm": 0.35, "shift_against_N_pm_per_percent_of_strain": 1.64}, "Sc": {"coordination": 4.0, "bond_A": 2.083, "bader_charge_e": 1.9, "born_charge_11_33_e": [3.01, 3.29], "shift_against_N_pm_per_MV_per_cm": 0.41, "shift_against_N_pm_per_percent_of_strain": 2.26}, "N": {"coordination": 3.9, "bond_A": 1.999, "bader_charge_e": -1.7, "born_charge_11_33_e": [-2.79, -2.94]}}, "effective_polar_frequency_11_33_per_cm": [530, 471], "ions'_part_of_the_permittivity_33": {"linear": 6.79, "between fields of ±1 MV/cm": 6.79}, "with_the_ions_clamped": {"e33_C_per_m2": -0.87, "C33_GPa": 365}, "ions'_part_of_e33_C_per_m2": {"linear": 2.4, "between strains of ±0.5%": 2.4}}}}, "changes": {"from": "GaN with Sc on 25% of the cation sites, stress-free", "the wurtzite phase's static permittivity along c": {"r²SCAN+rVV10": 0.3, "r²SCAN": 0.3, "PBEsol": 0.32, "LDA": 0.29, "HSE06": 0.23, "methods_agree_on_the_sign": "yes"}, "the wurtzite phase's e33, in C/m²": {"r²SCAN+rVV10": 0.01, "r²SCAN": 0.01, "PBEsol": -0.01, "LDA": -0.01, "HSE06": -0.01, "methods_agree_on_the_sign": "too close to tell"}, "the wurtzite phase's d33 with its plane clamped, in pm/V": {"r²SCAN+rVV10": 0.44, "r²SCAN": 0.4, "PBEsol": 0.33, "LDA": 0.32, "HSE06": 0.27, "methods_agree_on_the_sign": "yes"}, "the wurtzite phase's thickness coupling kt², in %": {"r²SCAN+rVV10": 0.4, "r²SCAN": 0.3, "PBEsol": 0.2, "LDA": 0.2, "HSE06": 0.2, "methods_agree_on_the_sign": "yes"}, "the wurtzite phase's C33, in GPa": {"r²SCAN+rVV10": -17, "r²SCAN": -17, "PBEsol": -15, "LDA": -16, "HSE06": -15, "methods_agree_on_the_sign": "yes"}}, "r²SCAN+rVV10_structure_of_the_wurtzite_phase": {"cell_A": [[9.929, 0.0, 0.0], [0.0, 11.465, 0.0], [0.0, 0.0, 10.523]], "fractional_positions": {"Ga": "0.0009 0.0020 0.0001; 0.1640 0.2482 0.0066; 0.9976 0.1618 0.2487; 0.1659 0.4117 0.2482; 0.9929 0.0008 0.5003; 0.9957 0.1600 0.7548; 0.0010 0.4956 0.0046; 0.1599 0.9214 0.2550; 0.9986 0.5011 0.5011; 0.1617 0.7541 0.5082; 0.9935 0.6691 0.7530; 0.1608 0.9194 0.7473; 0.3362 0.1690 0.2560; 0.5015 0.4093 0.2590; 0.5095 0.2467 0.5017; 0.3332 0.4986 0.0119; 0.4989 0.7539 0.9974; 0.5060 0.9211 0.2537; 0.5045 0.7529 0.5026; 0.5025 0.9157 0.7467; 0.8375 0.2430 0.0032; 0.6668 0.1631 0.2549; 0.6704 0.0017 0.5018; 0.8316 0.2447 0.5005; 0.6724 0.1612 0.7481; 0.8348 0.7544 0.9971; 0.8334 0.9254 0.2483; 0.6685 0.4996 0.5024; 0.6700 0.6757 0.7527; 0.8372 0.9182 0.7521", "In": "0.1608 0.2483 0.4972; 0.1670 0.4173 0.7570; 0.0027 0.6704 0.2472; 0.8351 0.4128 0.7472; 0.6661 0.5021 0.9981; 0.8300 0.7526 0.5019", "Sc": "0.1600 0.7511 0.9874; 0.3279 0.9981 0.0080; 0.5008 0.2510 0.0011; 0.3349 0.9924 0.4858; 0.3333 0.1587 0.7466; 0.5018 0.4168 0.7405; 0.3333 0.6758 0.2447; 0.3335 0.5043 0.4844; 0.3375 0.6711 0.7446; 0.6703 0.9976 0.9938; 0.8335 0.4087 0.2520; 0.6639 0.6712 0.2446", "N": "0.0006 0.0018 0.1873; 0.1657 0.2452 0.1961; 0.9863 0.1593 0.4333; 0.1552 0.4230 0.4329; 0.9974 0.0000 0.6877; 0.1553 0.2400 0.6990; 0.0009 0.1657 0.9428; 0.1683 0.4158 0.9601; 0.0066 0.4927 0.1878; 0.1706 0.7676 0.1819; 0.0093 0.6628 0.4487; 0.1485 0.9135 0.4406; 0.0011 0.5130 0.6848; 0.1549 0.7552 0.6983; 0.9860 0.6562 0.9407; 0.1575 0.9240 0.9325; 0.3328 0.0022 0.2129; 0.5023 0.2471 0.2004; 0.3467 0.1695 0.4424; 0.5114 0.4095 0.4468; 0.3324 0.9858 0.6862; 0.5115 0.2408 0.6885; 0.3256 0.1683 0.9456; 0.4855 0.4194 0.9379; 0.3356 0.4917 0.2032; 0.4995 0.7650 0.1824; 0.3319 0.6855 0.4470; 0.5176 0.9122 0.4390; 0.3356 0.5038 0.6785; 0.5130 0.7564 0.6876; 0.3394 0.6610 0.9481; 0.4957 0.9129 0.9328; 0.6655 0.0034 0.1929; 0.8320 0.2360 0.1891; 0.6690 0.1645 0.4416; 0.8336 0.4141 0.4531; 0.6699 0.9973 0.6920; 0.8355 0.2349 0.6856; 0.6763 0.1699 0.9339; 0.8452 0.4060 0.9521; 0.6584 0.4949 0.2011; 0.8309 0.7655 0.1835; 0.6544 0.6591 0.4404; 0.8315 0.9280 0.4346; 0.6667 0.5159 0.6896; 0.8339 0.7552 0.7039; 0.6668 0.6813 0.9402; 0.8461 0.9152 0.9372"}}, "run_times": ["one phase's search with PET-MAD, and its r²SCAN+rVV10 relaxations in our DFT code, 2 runs (96 atoms): 137 to 209 s each on 8 vCPUs (AMD EPYC).", "r²SCAN+rVV10 relaxations and responses to fields and strains, for 1 phase, in our DFT code (96 atoms): 140 s on one H200.", "the phases relaxed again in r²SCAN, in our DFT code, with steps from PET-MAD (96 atoms): 79 s on 8 vCPUs (AMD EPYC).", "r²SCAN relaxations and responses to fields and strains, for 1 phase, in our DFT code (96 atoms): 90 s on one H200.", "the phases relaxed again in PBEsol, in our DFT code, with steps from PET-MAD (96 atoms): 54 s on 8 vCPUs (AMD EPYC).", "PBEsol relaxations and responses to fields and strains, for 1 phase, in our DFT code (96 atoms): 84 s on one H200.", "the phases relaxed again in LDA, in our DFT code, with steps from PET-MAD (96 atoms): 55 s on 8 vCPUs (AMD EPYC).", "LDA relaxations and responses to fields and strains, for 1 phase, in our DFT code (96 atoms): 69 s on one H200.", "HSE06 relaxations and responses to fields and strains, for 1 phase, in our DFT code (96 atoms): 257 s on one H200."]}